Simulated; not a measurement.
{"formula": "Fe3ZnC", "space_group": "R-3m", "property": "shifts of the vibrations at Γ with pressure", "method": {"name": "harmonic modes at Γ, from force constants by displacements in r²SCAN, in cells with 2% less and more volume, with the shape and atoms relaxed, in the same magnetic order", "program": "The DFT code, with our own scripts for the modes and their slopes", "known_error": "In our only test on a metal, Sb, the slope was nearly twice the measured one, while in 14 insulators without moments, half of 62 measured slopes, all under 10 cm⁻¹ per GPa, were met within 0.4."}, "notes": ["A Grüneisen parameter is −d ln ν/d ln V, and a slope is that times the frequency over the bulk modulus, both at zero pressure and 0 K.", "In our tests, two codes' Grüneisen parameters differed by up to 0.15 for lines above 170 cm⁻¹, and mostly by up to 0.4 for those from 90 to 150, and none under 90 was compared. For a line near 90 cm⁻¹ that pressure softens fast, they were −5.9 and −4.4.", "In our tests on 20 non-magnetic metals in r²SCAN, 1.5 times the k-points along each axis changed the highest line's Grüneisen parameter by 3% or less in 18, and by 10 and 14% in the other two.", "The k-points can move a metal's low modes far: in our tests a denser mesh raised one by half in one metal, and made a large imaginary one real in another.", "The remaining notes are on the crystal's structure and ground state.", "r²SCAN puts the magnetic metals Cr, Fe and Co too low in energy beside many of their compounds, so one that has been made can seem unstable, most of all where that element is among its competing phases.", "r²SCAN can give a metal moments that are too large, or that the real one lacks, and can choose the wrong order."], "caution": "Some of these results are doubtful; see the notes after them.", "values": {"highest_mode_slope_cm-1_per_GPa": 5.2, "highest_mode_gruneisen_parameter": 1.11, "least_gruneisen_parameter_of_modes_from_50_cm-1": 0.78, "modes": [{"frequency_cm-1": 145, "symmetry": "A2u", "allowed_in": "infrared", "gruneisen_parameter": 2.2, "slope_cm-1_per_GPa": 2.0, "kinetic_energy_and_motion": "Zn 73%, Fe 25%"}, {"frequency_cm-1": 172, "symmetry": "Eu", "allowed_in": "infrared", "gruneisen_parameter": 1.33, "slope_cm-1_per_GPa": 1.4, "kinetic_energy_and_motion": "Fe 56%, Zn 42%"}, {"frequency_cm-1": 203, "symmetry": "Eu", "allowed_in": "infrared", "gruneisen_parameter": 1.18, "slope_cm-1_per_GPa": 1.5, "kinetic_energy_and_motion": "Fe 72%, Zn 25%"}, {"frequency_cm-1": 215, "symmetry": "A1u", "allowed_in": "neither Raman nor infrared", "gruneisen_parameter": 0.85, "slope_cm-1_per_GPa": 1.1, "kinetic_energy_and_motion": "Fe 100%"}, {"frequency_cm-1": 232, "symmetry": "A2u", "allowed_in": "infrared", "gruneisen_parameter": 1.05, "slope_cm-1_per_GPa": 1.5, "kinetic_energy_and_motion": "Fe 93%"}, {"frequency_cm-1": 256, "symmetry": "Eu", "allowed_in": "infrared", "gruneisen_parameter": 0.78, "slope_cm-1_per_GPa": 1.2, "kinetic_energy_and_motion": "Fe 87%"}, {"frequency_cm-1": 656, "symmetry": "Eu", "allowed_in": "infrared", "gruneisen_parameter": 1.45, "slope_cm-1_per_GPa": 6.0, "kinetic_energy_and_motion": "C 83%, Fe 17%; stretches Fe–C"}, {"frequency_cm-1": 744, "symmetry": "A2u", "allowed_in": "infrared", "gruneisen_parameter": 1.11, "slope_cm-1_per_GPa": 5.2, "kinetic_energy_and_motion": "C 87%; stretches Fe–C"}], "bulk_modulus_GPa": 160, "percent_change_of_axes_for_1_percent_of_volume": {"a": 0.29, "c": 0.42}}, "structure": {"cell": {"a": 5.298, "c": 6.99}, "sites": [["Fe", "9d", 0.5, 0, 0.5], ["Zn", "3b", 0, 0, 0.5], ["C", "3a", 0, 0, 0]], "relaxed_in": "r²SCAN", "starting_structure": "a calculated one from the Materials Project"}, "ground_state": {"method": "r²SCAN", "program": "dft", "energy_above_hull_meV_per_atom": 97, "magnetic_order": "antiferromagnetic"}, "notes_on_the_results": {"notes": ["If it's really a metal, free electrons largely hide the infrared lines.", "A separate calculation of its harmonic spectrum, by frozen waves, found no imaginary mode at its own wavevectors.", "The remaining notes are on the crystal's structure and ground state.", "The crystal's relaxation began in space group Pm-3m with 5 atoms in the primitive cell, and didn't keep that symmetry."]}, "run_times": {"this_property": ["r²SCAN relaxation in a fixed cell, 5 runs (10 atoms, 800 k-points, spin-polarised, 1 step): 9 to 11 s each on 16 vCPUs (AMD EPYC), summing to 50 s.", "r²SCAN finite-difference Γ-point phonons with their ground state, 3 runs (10 atoms, 800 k-points, spin-polarised): 7.6 to 9.4 min each on 16 vCPUs (AMD EPYC), summing to 25 min.", "Together these used 6.9 vCPU-hours."]}}